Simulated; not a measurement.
{"formula": "CoGa2TeO6", "space_group": "C2/c", "property": "electric field gradients and quadrupole couplings", "method": {"name": "r²SCAN+U (U = 2.3 eV on Co)", "program": "dft", "known_error": "In our tests on 74 crystals, none a known magnet or with a U, 83 quadrupole couplings lay typically 10% from the measured ones, but small ones can be far off, and in four salts with nearly degenerate d orbitals Fe's Mössbauer splittings were mostly 1.6 to 3 times too large."}, "notes": ["The gradients are for atoms at rest. Vzz is the tensor's principal value of largest size. A coupling is the size of eQVzz/h, for the isotope's tabulated quadrupole moment Q (Stone, IAEA, INDC(NDS)-0833, 2021). A site's number counts its element's sites in the structure's order.", "Spin–orbit coupling is left out, which can move the gradients at and beside Te. In our tests it moved some heavy elements' by next to nothing, and Bi's in Bi₂Se₃ by over half.", "The gradients are those of the magnetic state, whose order, uneven filling of the orbitals or slight distortion can give a site a gradient or an asymmetry that the structure's symmetry forbids. Where it makes a site's atoms differ, the largest is given. An NQR line leaves out the hyperfine field of that order, which would split it.", "The remaining notes are on the crystal's structure and ground state.", "In our tests on oxides, the gap in r²SCAN with a U missed measured ones by 0.5 eV on average, and was about as often too wide as too narrow.", "r²SCAN+U can choose the wrong magnetic order, or give one to a crystal that really has none."], "caution": "Some of these results are doubtful; see the notes after them.", "values": {"sites": {"Co": {"Vzz_1e21_V_per_m2": -11.0, "asymmetry": 0.36, "isotope": "59Co", "quadrupole_coupling_size_MHz": 112, "highest_NQR_line_MHz": 23.7}, "Ga": {"Vzz_1e21_V_per_m2": 4.47, "asymmetry": 0.87, "Vzz_axis": "at 60° to its shortest bond (to O)", "isotope": "69Ga", "quadrupole_coupling_size_MHz": 18.5, "highest_NQR_line_MHz": 10.3}, "Te": {"Vzz_1e21_V_per_m2": -34.5, "asymmetry": 0.46}, "O1": {"Vzz_1e21_V_per_m2": 7.81, "asymmetry": 0.85, "isotope": "17O", "quadrupole_coupling_size_MHz": 4.84, "highest_NQR_line_MHz": 1.31}, "O2": {"Vzz_1e21_V_per_m2": -7.02, "asymmetry": 0.72, "isotope": "17O", "quadrupole_coupling_size_MHz": 4.35, "highest_NQR_line_MHz": 1.2}, "O3": {"Vzz_1e21_V_per_m2": -8.01, "asymmetry": 0.76, "isotope": "17O", "quadrupole_coupling_size_MHz": 4.96, "highest_NQR_line_MHz": 1.37}}}, "structure": {"cell": {"a": 10.338, "b": 8.643, "c": 5.548, "beta": 103.12}, "sites": [["Co", "4e", 0, 0.0939, 0.25], ["Ga", "8f", 0.2115, 0.4024, 0.2643], ["Te", "4e", 0, 0.7185, 0.25], ["O", "8f", 0.1001, 0.1083, 0.6425], ["O", "8f", 0.1172, 0.2366, 0.1029], ["O", "8f", 0.1647, 0.4312, 0.558]], "relaxed_in": "r²SCAN+U (U = 2.3 eV on Co)", "starting_structure": "a calculated one from the Alexandria database"}, "ground_state": {"method": "r²SCAN+U", "program": "dft", "energy_above_hull_meV_per_atom": 59, "magnetic_order": "antiferromagnetic"}, "notes_on_the_results": {"notes": ["By Löwdin's projections, Ga's p orbital along the axis of Vzz holds 0.43 electrons, and the two across it 0.43 each on average. These counts move charge from anions to cations, so they compare only between sites with like neighbours, and to about 0.03 electron. In our tests an imbalance of under 0.2 electron followed the gradient poorly.", "Where the asymmetry is near 1, Vzz's sign and axis say little.", "The remaining notes are on the crystal's structure and ground state.", "The electrons with a U may settle in several states, and this is the lowest that a search found in this cell."]}, "run_times": {"this_property": ["r²SCAN+U single point with electric field gradients (40 atoms, 90 k-points, spin-polarised): 78 s on 16 vCPUs (AMD EPYC).", "r²SCAN+U single point (40 atoms, 90 k-points, spin-polarised): 1.9 min on 16 vCPUs (AMD EPYC).", "Together these used 52 vCPU-minutes."]}}